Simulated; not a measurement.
{"formula": "Ta5Ge3", "space_group": "I4/mcm", "property": "relaxed structure and ground state", "method": {"name": "r²SCAN+D3", "program": "dft", "in_general": "The crystal is relaxed with density functional theory in a plane-wave PAW code, using r²SCAN+D3, with spin. That is r²SCAN, a meta-GGA functional, with the D3(BJ) correction for dispersion forces. DFT starts from a learned potential's guess (PET-MAD or PET-OMat) where that lies near the starting structure, and from the starting structure too where the guess goes far. A few collinear magnetic orders are tried wherever a moment survives, and the relaxation keeps the starting symmetry unless such an order lowers it. All this is at 0 K, for perfectly ordered crystals, without zero-point energy, spin–orbit coupling or a Hubbard U. D3 adds an attraction between pairs of atoms, whose strength goes by their elements and their numbers of neighbours. It is used with Becke–Johnson damping and without its three-body term. D4 has one, but its pair terms differ too, since they depend on charges and have other fitted numbers. In the binding between layers, chains or molecules, that difference outweighed the triples in about half of 38 crystals that we compared. For some elements the pairs' strength can change abruptly with the number of neighbours, which put steps of up to 75 meV per atom in the energies of their measured crystals as we scaled the cells. Such steps turned up with Cr, Mn, Fe, Co, Ni, Ge, Mo, Tc, Ru, Pd, In, Sn, W, Re, Tl and Pb, though seldom with some of them."}, "notes": ["The dispersion term of r²SCAN+D3 can change abruptly with an atom's number of neighbours. As we scaled measured crystals' cells, this put steps of up to 5 meV per atom in the energies of some with Ge. We didn't check this crystal or its elements' references for such a step. One could make its cell and energy wrong."], "structure": {"cell": {"a": 6.601, "c": 11.967}, "sites": [["Ta", "4c", 0, 0, 0], ["Ta", "16l", 0.1609, 0.6609, 0.1539], ["Ge", "4a", 0, 0, 0.25], ["Ge", "8h", 0.3641, 0.8641, 0]], "relaxed_in": "r²SCAN+D3", "starting_structure": "a calculated one from the Materials Project", "before_relaxation": {"space_group": "I4/mcm", "cell": {"a": 6.635, "c": 12.017}, "sites": [["Ta", "4c", 0, 0, 0], ["Ta", "16l", 0.1608, 0.6608, 0.1538], ["Ge", "4a", 0, 0, 0.25], ["Ge", "8h", 0.3641, 0.8641, 0]]}}, "values": {"volume_Å3_per_atom": 16.29, "density_g_per_cm3": 14.3, "formation_energy_eV_per_atom": -0.452, "band_gap_eV": 0.0, "magnetic_order": "none"}, "notes_on_the_results": {"notes": ["Relaxed Ta₅Ge₃: space group I4/mcm, 16 atoms in the primitive cell, 16.29 Å³ per atom, 14.30 g/cm³", "Neighbours: Ta1 has 6 Ge (4 at 2.57 and 2 at 2.99 Å) and 8 Ta at 3.09 Å. Ta2 has 5 Ge (1 at 2.64, 2 at 2.69 and 2 at 2.73 Å) and 10 Ta at 2.84 to 3.50 Å. Ge1 has 10 Ta (8 at 2.73 and 2 at 2.99 Å). Ge2 has 1 Ge at 2.54 Å and 8 Ta (2 at 2.57, 2 at 2.64 and 4 at 2.69 Å).", "Formation energy: −0.452 eV per atom, from bcc Ta (space group Im-3m) and Ge (space group Fd-3m).", "Magnetism: no moments. No lower state came from starting with parallel spins.", "Band gap (r²SCAN+D3): none, so it is a metal. The density of states at the Fermi level, averaged over about 0.1 eV, is 0.37 per eV per atom."]}, "run_times": {"this_calculation": ["r²SCAN+D3 single point, 4 runs (16 atoms): from 10 s (147 k-points, light settings) to 24 s (32 k-points, spin-polarised) on 4 vCPUs (AMD EPYC), summing to 61 s.", "r²SCAN+D3 single point (16 atoms, 432 k-points): 8 s on 16 vCPUs (AMD EPYC).", "r²SCAN+D3 relaxation (16 atoms, 144 k-points, 5 steps): 6 s on 16 vCPUs (AMD EPYC).", "r²SCAN+D3 single point with band energies (16 atoms, 200 k-points, bands at 90 k-points): 17 s on 16 vCPUs (Intel Xeon).", "s-dftd3, D3 dispersion energies at several volumes (16 atoms): 2 s on 4 vCPUs (AMD EPYC).", "Together these used 12 vCPU-minutes."]}}